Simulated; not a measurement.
{"material": "amorphous Al₀.₇Ta₀.₃O₁.₅₄N₀.₁₇ on 4H-SiC", "family": "amorphous insulators on GaN and silicon carbide", "design": {"channel": "4H-SiC", "host": "Al", "guest": "Ta", "share": 0.3, "nitrogen": 0.1}, "what": "one cell of amorphous Al₀.₇Ta₀.₃O₁.₅₄N₀.₁₇", "formula": "Al30Ta13N7O67", "method": "Quenched from the melt with the learned potential PET-MAD, which also gave the vibrations, and relaxed with its cell in r²SCAN (our DFT code). The gap with vibrations is from one snapshot, so its difference from the gap at rest is noisy. A gap is at Γ. It passes over one filled level for every 20 anions, and up to as many empty ones that are spread over fewer than ten atoms. The number of empty levels that are passed over is 0 in r²SCAN, 2 in HSE06, and in dielectric-dependent PBE0 2 at rest and 2 in the snapshot. So those four gaps may not all end on the same level. With no empty level passed over in each, and the same filled ones, the gaps would be 3.86, 4.81, 6.11 and 5.93 eV. Our DFT code is version 0.2.0, and VASP is version 6.6.1, in our patched build r10. PET-MAD gives forces in two ways, as the gradient of its energy and by a quicker direct prediction, which needn't agree with it. This cell was quenched with the gradient, and the glasses in the method's own check against measurements with the direct forces. The optical permittivity is from r²SCAN in VASP.", "check_against_measurements": {"summary": "Barriers for holes were compared with 18 photoemission values from three groups, mostly of simple oxides on GaN. A change of insulator within one group's values was 0.63 eV off, against 1.03 eV for predicting no change, but among the metal oxides alone it was hardly better than predicting no change. Barriers for electrons failed the same check (1.6 eV off, no better than no change), and oxynitrides, the interface's own dipole and the other properties are unchecked.", "properties": {"barrier for holes": {"bar": "missed, with an error in a change of 0.63 eV, where 0.5 was allowed and predicting no change gives 1.03", "least_change_taken_as_resolved": "0.65 eV"}}, "failed": {"barrier for electrons": "an error in a change of 1.63 eV, against a bar of 0.50 and 1.60 for predicting no change"}}, "known_limit": "Against 12 measured cases on GaN and SiC, ten of this method's conduction edges were within about 0.8 eV, as often high as low. MgO's was about 3 eV too low, and that of an oxide of Al and Ti 1.5 eV too high. So a change in the barrier for electrons between insulators was no better than predicting none.", "caveats": ["By our own rule, a cell is partly crystallised if its cations' strongest Bragg peak is over half a perfect crystal's. Glassy ones have 0.15 to 0.4 of it, and some lie between.", "The hybrid's gaps of these glasses can miss those of real films by about 2 eV either way. Silica's is 9.9 eV against a measured 8.9 (Afanas'ev and Stesmans, 2000), and MgO's barriers on GaN are 2.3 eV for holes and 0.1 for electrons, against a measured 1.2 and 2.8 (Supardan and colleagues, 2019)."], "quench_ps": 13.8, "partly_crystallised": false, "density_g_cm3": 4.791, "optical_permittivity_zz": 3.205, "gap_ev": {"r2scan": 3.863, "hse06": 5.058, "dielectric_dependent_pbe0": 6.372, "dielectric_dependent_pbe0_with_vibrations": 6.189}, "cations": {"Al": {"anions_around": 4.367, "median_bond_angstrom": 1.8}, "Ta": {"anions_around": 5.077, "median_bond_angstrom": 1.935}}, "largest_force_left_ev_angstrom": 0.048, "structure_from_learned_potential": {"lattice_angstrom": [[11.439, 0.0, 0.0], [0.0, 11.439, 0.0], [0.0, 0.0, 11.439]], "sites_fractional": [["O", 0.1205, 0.1286, 0.7166], ["O", 0.0679, 0.6929, 0.7724], ["O", 0.6159, 0.6268, 0.1524], ["O", 0.538, 0.0713, 0.0145], ["Al", 0.0869, 0.9514, 0.0874], ["Al", 0.4622, 0.5963, 0.8271], ["Al", 0.7662, 0.6787, 0.8096], ["Al", 0.6017, 0.277, 0.2945], ["O", 0.8575, 0.7935, 0.8601], ["O", 0.7739, 0.6827, 0.6525], ["O", 0.3489, 0.7039, 0.8198], ["Al", 0.5784, 0.1749, 0.539], ["O", 0.3482, 0.9504, 0.9722], ["O", 0.6797, 0.3988, 0.7601], ["Al", 0.0595, 0.0028, 0.3585], ["Ta", 0.0019, 0.206, 0.7951], ["Al", 0.6118, 0.6967, 0.6336], ["O", 0.3761, 0.6847, 0.0895], ["O", 0.523, 0.8536, 0.2032], ["Al", 0.1936, 0.3954, 0.8328], ["O", 0.4713, 0.7436, 0.5725], ["Al", 0.8736, 0.9418, 0.9207], ["O", 0.0093, 0.6323, 0.0065], ["Al", 0.419, 0.449, 0.3608], ["O", 0.2208, 0.7225, 0.56], ["O", 0.3845, 0.04, 0.2302], ["Al", 0.0405, 0.4409, 0.4565], ["O", 0.5748, 0.4134, 0.3684], ["O", 0.2089, 0.8676, 0.1412], ["O", 0.4826, 0.2193, 0.8645], ["O", 0.5505, 0.9303, 0.4272], ["O", 0.7512, 0.2932, 0.2533], ["O", 0.0541, 0.3855, 0.7619], ["Al", 0.0327, 0.5359, 0.724], ["O", 0.2373, 0.4927, 0.9432], ["O", 0.0201, 0.5141, 0.3244], ["O", 0.5347, 0.644, 0.3715], ["O", 0.5253, 0.2726, 0.1587], ["O", 0.7779, 0.8453, 0.3215], ["Al", 0.1012, 0.804, 0.5], ["Ta", 0.8235, 0.3022, 0.1091], ["Al", 0.9994, 0.7411, 0.9044], ["O", 0.1227, 0.8497, 0.3548], ["Ta", 0.7885, 0.4362, 0.8725], ["N", 0.7304, 0.1848, 0.0222], ["O", 0.109, 0.9493, 0.5549], ["O", 0.3616, 0.5256, 0.4863], ["O", 0.7857, 0.6083, 0.4169], ["Al", 0.3639, 0.684, 0.4792], ["O", 0.7183, 0.2304, 0.5091], ["Ta", 0.0038, 0.5749, 0.1638], ["Al", 0.6203, 0.5447, 0.0267], ["Ta", 0.2437, 0.2402, 0.4464], ["O", 0.4836, 0.5251, 0.9605], ["N", 0.1732, 0.6176, 0.1767], ["O", 0.9797, 0.5294, 0.5752], ["O", 0.4032, 0.5144, 0.2246], ["O", 0.312, 0.1643, 0.5756], ["Al", 0.6878, 0.0312, 0.0322], ["Al", 0.293, 0.455, 0.6184], ["N", 0.6865, 0.3969, 0.0179], ["Ta", 0.5798, 0.2548, 0.0071], ["O", 0.2215, 0.3651, 0.1381], ["Al", 0.2174, 0.7044, 0.7226], ["O", 0.8186, 0.9515, 0.0704], ["O", 0.9484, 0.3176, 0.4402], ["O", 0.2327, 0.8737, 0.7596], ["O", 0.4923, 0.9279, 0.817], ["Ta", 0.8262, 0.9802, 0.2511], ["O", 0.8894, 0.3126, 0.9023], ["N", 0.182, 0.0868, 0.0869], ["O", 0.6377, 0.8539, 0.646], ["Al", 0.3051, 0.9876, 0.1139], ["Al", 0.629, 0.9619, 0.7527], ["O", 0.2945, 0.3384, 0.7326], ["O", 0.1464, 0.1294, 0.372], ["Al", 0.8699, 0.6322, 0.5503], ["O", 0.3612, 0.3075, 0.3581], ["O", 0.9423, 0.0792, 0.875], ["N", 0.1787, 0.3764, 0.511], ["O", 0.1354, 0.2675, 0.918], ["O", 0.9073, 0.1902, 0.6567], ["Al", 0.6417, 0.5461, 0.4177], ["Al", 0.3597, 0.8542, 0.8524], ["Ta", 0.2902, 0.5338, 0.0952], ["Al", 0.8649, 0.7254, 0.3497], ["Al", 0.439, 0.059, 0.8949], ["Al", 0.565, 0.4295, 0.6603], ["O", 0.9742, 0.227, 0.131], ["O", 0.9556, 0.744, 0.4794], ["O", 0.0236, 0.8832, 0.9667], ["Ta", 0.4837, 0.6961, 0.2182], ["Al", 0.2068, 0.7621, 0.2512], ["O", 0.9995, 0.9768, 0.2108], ["O", 0.9048, 0.4502, 0.1094], ["Al", 0.507, 0.9037, 0.5697], ["O", 0.3353, 0.7347, 0.3333], ["N", 0.6789, 0.0495, 0.2146], ["O", 0.4373, 0.502, 0.7074], ["O", 0.8865, 0.5503, 0.7939], ["O", 0.5067, 0.2888, 0.6207], ["Al", 0.3948, 0.2239, 0.7211], ["Ta", 0.2339, 0.0098, 0.655], ["O", 0.337, 0.089, 0.7787], ["O", 0.7205, 0.9835, 0.874], ["O", 0.5703, 0.0583, 0.6383], ["Ta", 0.873, 0.19, 0.4954], ["O", 0.9273, 0.7069, 0.2156], ["O", 0.5459, 0.161, 0.3859], ["Ta", 0.1315, 0.2409, 0.0807], ["Ta", 0.5337, 0.0044, 0.2878], ["O", 0.7369, 0.5937, 0.9376], ["O", 0.1995, 0.5434, 0.7063], ["O", 0.3588, 0.9461, 0.5743], ["O", 0.6203, 0.5412, 0.5689], ["O", 0.5977, 0.6669, 0.7858], ["N", 0.9023, 0.0544, 0.3958]]}, "structure_after_r2scan": {"lattice_angstrom": [[11.602, -0.186, -0.223], [-0.186, 11.482, -0.286], [-0.223, -0.286, 11.284]], "sites_fractional": [["O", 0.1227, 0.1235, 0.7133], ["O", 0.07, 0.6936, 0.7729], ["O", 0.6156, 0.625, 0.156], ["O", 0.5519, 0.0791, 0.0051], ["Al", 0.0861, 0.9496, 0.0982], ["Al", 0.4637, 0.6057, 0.827], ["Al", 0.7586, 0.6794, 0.8136], ["Al", 0.6002, 0.281, 0.2992], ["O", 0.8583, 0.7923, 0.8599], ["O", 0.7722, 0.6795, 0.6563], ["O", 0.3498, 0.7089, 0.8196], ["Al", 0.5797, 0.1773, 0.5427], ["O", 0.3519, 0.9614, 0.9673], ["O", 0.6816, 0.4137, 0.7641], ["Al", 0.0576, 0.9929, 0.3741], ["Ta", 0.0021, 0.1979, 0.792], ["Al", 0.6079, 0.7027, 0.6327], ["O", 0.3719, 0.676, 0.0933], ["O", 0.5218, 0.8494, 0.1995], ["Al", 0.1932, 0.3825, 0.8368], ["O", 0.4638, 0.7479, 0.5774], ["Al", 0.8767, 0.9417, 0.9198], ["O", 0.0143, 0.6443, 0.0105], ["Al", 0.4113, 0.4441, 0.3638], ["O", 0.2151, 0.7212, 0.5573], ["O", 0.396, 0.0452, 0.2209], ["Al", 0.0385, 0.4373, 0.4514], ["O", 0.5651, 0.4153, 0.372], ["O", 0.2128, 0.8709, 0.1416], ["O", 0.4843, 0.2273, 0.8657], ["O", 0.547, 0.9351, 0.4268], ["O", 0.7489, 0.3073, 0.2676], ["O", 0.0593, 0.3799, 0.7582], ["Al", 0.0381, 0.5297, 0.7244], ["O", 0.2345, 0.4864, 0.9485], ["O", 0.0134, 0.4971, 0.3121], ["O", 0.5469, 0.6545, 0.3774], ["O", 0.528, 0.2763, 0.1567], ["O", 0.7749, 0.8359, 0.319], ["Al", 0.0981, 0.7967, 0.4942], ["Ta", 0.8237, 0.3094, 0.1246], ["Al", 0.999, 0.743, 0.9025], ["O", 0.1208, 0.8363, 0.35], ["Ta", 0.8017, 0.4371, 0.8772], ["N", 0.7396, 0.1905, 0.033], ["O", 0.1052, 0.9495, 0.5392], ["O", 0.3553, 0.5292, 0.4843], ["O", 0.7832, 0.5997, 0.4204], ["Al", 0.3531, 0.6859, 0.4821], ["O", 0.7174, 0.2347, 0.5174], ["Ta", 0.0021, 0.5727, 0.1585], ["Al", 0.6284, 0.5456, 0.0241], ["Ta", 0.2399, 0.2383, 0.4453], ["O", 0.4958, 0.5289, 0.9503], ["N", 0.1695, 0.6161, 0.186], ["O", 0.9797, 0.528, 0.5728], ["O", 0.4015, 0.5143, 0.2311], ["O", 0.3089, 0.1663, 0.5755], ["Al", 0.697, 0.036, 0.0341], ["Al", 0.2929, 0.4583, 0.621], ["N", 0.6947, 0.3989, 0.023], ["Ta", 0.5876, 0.2593, 0.0083], ["O", 0.2159, 0.3636, 0.146], ["Al", 0.2147, 0.7047, 0.7217], ["O", 0.8243, 0.9553, 0.069], ["O", 0.9479, 0.3118, 0.4399], ["O", 0.2345, 0.8756, 0.7525], ["O", 0.4921, 0.9341, 0.8087], ["Ta", 0.8268, 0.9688, 0.2512], ["O", 0.8824, 0.3007, 0.8703], ["N", 0.1771, 0.0876, 0.0929], ["O", 0.6385, 0.8583, 0.6396], ["Al", 0.3023, 0.9936, 0.1088], ["Al", 0.6309, 0.9669, 0.7512], ["O", 0.296, 0.3415, 0.7357], ["O", 0.1418, 0.123, 0.3698], ["Al", 0.8708, 0.6301, 0.5569], ["O", 0.3569, 0.3014, 0.3588], ["O", 0.947, 0.0742, 0.8723], ["N", 0.1771, 0.3759, 0.5071], ["O", 0.1307, 0.2621, 0.9214], ["O", 0.9105, 0.1736, 0.6482], ["Al", 0.638, 0.5472, 0.4217], ["Al", 0.363, 0.8601, 0.8461], ["Ta", 0.2825, 0.5329, 0.1052], ["Al", 0.8545, 0.7168, 0.3516], ["Al", 0.4437, 0.0658, 0.8907], ["Al", 0.5637, 0.4357, 0.6644], ["O", 0.9704, 0.2321, 0.1407], ["O", 0.952, 0.7402, 0.4823], ["O", 0.0248, 0.887, 0.9673], ["Ta", 0.4883, 0.6925, 0.224], ["Al", 0.2141, 0.7652, 0.25], ["O", 0.9988, 0.9638, 0.2201], ["O", 0.9137, 0.4459, 0.0704], ["Al", 0.5022, 0.906, 0.5674], ["O", 0.341, 0.7381, 0.3361], ["N", 0.6839, 0.043, 0.2143], ["O", 0.4358, 0.506, 0.7044], ["O", 0.8979, 0.5444, 0.798], ["O", 0.506, 0.2911, 0.6231], ["Al", 0.3934, 0.2292, 0.7188], ["Ta", 0.2348, 0.01, 0.6514], ["O", 0.3384, 0.0942, 0.7764], ["O", 0.7259, 0.9849, 0.8743], ["O", 0.5709, 0.0626, 0.6405], ["Ta", 0.8662, 0.189, 0.491], ["O", 0.9133, 0.6891, 0.2177], ["O", 0.5489, 0.1634, 0.3841], ["Ta", 0.1233, 0.2378, 0.0867], ["Ta", 0.5382, 0.0028, 0.2847], ["O", 0.7437, 0.5967, 0.9408], ["O", 0.1991, 0.5467, 0.703], ["O", 0.3555, 0.9484, 0.5678], ["O", 0.6106, 0.5459, 0.5721], ["O", 0.5973, 0.6793, 0.788], ["N", 0.8996, 0.0486, 0.3979]]}, "run_times": ["r²SCAN and HSE06 on the channel's crystal in our DFT code (8 atoms): 8 s on 16 vCPUs (Intel Xeon).", "melt and quench of the insulator on the channel with PET-MAD, 10 runs (288 atoms): 1,236 to 1,869 s each on 16 vCPUs (AMD EPYC).", "r²SCAN relaxation of the stack in our DFT code, 10 runs (384 atoms): 249 to 500 s each on 16 vCPUs (AMD EPYC, Intel Xeon).", "melt, quench and vibrations of the glass with PET-MAD, on its energy's gradient, 6 runs (117 atoms): 4,032 to 4,172 s each on 4 vCPUs (AMD EPYC).", "r²SCAN relaxation of the glass in our DFT code, 6 runs (117 atoms): 102 to 242 s each on 16 vCPUs (AMD EPYC, Intel Xeon).", "levels of the glass in our DFT code, once with HSE06 and twice with dielectric-dependent PBE0, 6 runs (117 atoms): 168 to 383 s each on 16 vCPUs (AMD EPYC, Intel Xeon)."]}